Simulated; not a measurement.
{"formula": "Na3Li3CoCl8", "space_group": "R-3m", "property": "altermagnetism and spin splitting", "method": {"name": "r²SCAN+U (U = 2.3 eV on Co)", "program": "dft", "known_error": "Its classing of a given order agreed with a second analysis for all 137 antiferromagnets in our tests, so it is as sure as the calculated order and structure."}, "notes": ["These values belong to the calculated collinear order, which may well not be the real one, and another order would have others.", "The remaining notes are on the crystal's structure and ground state.", "In our tests on five chlorides and bromides, the gap in r²SCAN with a U was up to 1.5 eV too narrow.", "r²SCAN+U can choose the wrong magnetic order, or give one to a crystal that really has none."], "structure": {"cell": {"a": 7.454, "c": 18.971}, "sites": [["Na", "9d", 0.5, 0, 0.5], ["Li", "9e", 0.5, 0, 0], ["Co", "3a", 0, 0, 0], ["Cl", "6c", 0, 0, 0.2568], ["Cl", "18h", 0.1599, 0.8401, 0.0725]], "relaxed_in": "r²SCAN+U (U = 2.3 eV on Co)", "starting_structure": "a calculated one from the Alexandria database"}, "values": {"is_altermagnet": false, "largest_spin_moment_within_a_sphere_μB": 2.69}, "ground_state": {"method": "r²SCAN+U", "program": "dft", "energy_above_hull_meV_per_atom": 9, "magnetic_order": "antiferromagnetic"}, "notes_on_the_results": {"notes": ["In the calculated order, spins are opposed in 2/3 of the Co–Co pairs at 7.45 Å and in 2/3 at 7.65 Å. The real crystal's pattern can be another.", "It isn't an altermagnet, since a translation takes one spin's atoms to the other's, which makes the two spins' bands the same at every k-point. None of the orders that were searched is one.", "The remaining notes are on the crystal's structure and ground state.", "The spins lie 7.5 Å or more apart and hardly couple, so they would be paramagnetic at all but the lowest temperatures."]}}